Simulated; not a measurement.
{"formula": "CaNi4P3", "space_group": "P4/mmm", "property": "optical response and colour of a metal", "method": {"name": "r²SCAN", "program": "dft", "known_error": "In our tests on 21 metals, its reflectance near 633 nm missed the measured one by 4 percentage points in the median, but by 19 to 28 in copper, TiN and AuAl₂, and in an earlier test by 38 in VN."}, "notes": ["The spectrum is that of independent particles, without local fields or spin–orbit coupling. The free electrons' damping isn't calculated, but taken as 0.1 eV. The transitions between bands are smeared by 0.1 eV, and their lifetimes, which would smooth peaks and dips, are left out.", "A reflectance is a flat surface's at normal incidence, and the colour is that of its mirror reflection in daylight. They and ε are means over polarisations. The film is free-standing and has that mean ε, and the sunlight is AM1.5G. The sphere is far smaller than the wavelength, and a value for a range is a mean over photon energy. The dip is the lowest clear local minimum from 390 to 750 nm, and its place is only rough.", "The lowest plasmon is taken as the first energy at which ε₁ rises through zero with an ε₂ under 2, or under 5 if that zero is sharp. The strongest peak of energy loss can lie far higher. Over 8 eV ε₁ often grazes zero, so the plasmon can be many eV wide, and another zero could have counted. Its energy hasn't been tested against measurement."], "structure": {"cell": {"a": 3.822, "c": 7.208}, "sites": [["Ca", "1a", 0, 0, 0], ["Ni", "4i", 0, 0.5, 0.3244], ["P", "1b", 0, 0, 0.5], ["P", "2h", 0.5, 0.5, 0.1614]], "relaxed_in": "r²SCAN", "starting_structure": "a calculated one from the Alexandria database"}, "values": {"unscreened_plasma_energy_of_free_electrons_eV": 4.66, "least_unscreened_plasma_energy_over_polarisations_eV": 4.03, "polarisation_of_plasmon_and_onset": "across c", "lowest_plasmon_eV": 19.44, "interband_onset_eV": null, "reflectance_percent": {"450 nm": 40, "550 nm": 43, "633 nm": 40, "650 nm": 42}, "permittivity_at_633_nm": {"ε1": 0.61, "ε2": 9.3}, "dip_in_reflectance": {"wavelength_nm": 610, "reflectance_percent": 39}, "interband_ε2": {"0.5 eV": 43, "0.75 eV": 34, "1 eV": 21, "1.25 eV": 16, "1.5 eV": 14, "2 eV": 9.3, "3 eV": 9.7, "5 eV": 8.1}, "colour_CIELAB": {"L*": 70, "a*": -3, "b*": 2, "C*": 4}, "sunlight_absorbed_by_an_opaque_piece_percent": 45, "daylight_through_a_10_nm_film_percent": 38, "width_of_hyperbolic_range_eV": 0.0, "absorption_of_a_small_sphere_in_water_um2_per_um3": {"400 to 700 nm": 20, "700 to 1350 nm": 8.8}, "mean_interband_ε2_from_800_to_2500_nm": 24}, "ground_state": {"method": "r²SCAN", "program": "dft", "energy_above_hull_meV_per_atom": 26, "magnetic_order": "none"}, "notes_on_the_results": {"notes": ["The free electrons' plasma energy is 4.66 eV (4.9 across c and 4.0 along c). The plasmon is given for light polarised across c, where the crystal conducts best. That polarisation's ε₁ first rises through zero at 1.94 eV, but with an ε₂ of 8.2 that is too damped to count as a plasmon. The lowest zero that is sharp, or has little loss, is the plasmon at 19.44 eV.", "For light polarised across c, the ε₂ of the transitions between bands is already over 1 at 0.3 eV, the lowest energy that is looked at, so no onset is given. A clear window, in which it stays under 1 just above the plasmon, is looked for only where the plasmon lies under 5 eV.", "At 633 nm, depending on the polarisation, it reflects 38% across c and 43% along c, a contrast of 5 points.", "Between 0.5 and 5 eV, a small sphere of it in water absorbs with its most prominent peak at 1.87 eV, where its cross-section for each volume is 20 μm² per μm³ and ε is −1.3 + 8.5i. By 5 eV that cross-section has risen further, to 51. The sphere's plasmon needs ε₁ near −3.5 and a small ε₂.", "From 2.17 eV to 2.87 eV, ε₁ is negative for one polarisation and positive for another, and that is the widest of several such stretches. But to count as hyperbolic it has to be larger in size than ε₂ in both, and no such range is 0.05 eV wide. Within that stretch it comes nearest at 2.32 eV, where ε is 2.4 + 10i across c and −2.5 + 13i along c."]}, "run_times": {"this_property": ["r²SCAN single point with independent-particle optics (8 atoms, 512 k-points, 110 bands, k·p interpolation between the k-points): 66 s on 4 vCPUs (AMD EPYC)."]}}